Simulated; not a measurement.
{"formula": "MgFeTi4O10", "space_group": "Amm2", "property": "magnetic ground state among collinear orders", "method": {"name": "r²SCAN+U (U = 2.5 eV on Fe and 1.4 eV on Ti)", "program": "dft", "known_error": "On oxides and halides with a U in our tests, it told rightly whether a magnet has a net moment or is an antiferromagnet in 158 of 184, missed measured ordered moments by 0.3 μB on average, and gave an order to 10 of 11 that really have none. Its competing phases and elements may have used one too. Put on one zero, their energies agreed within 0.13 meV per atom in nine of ten, but about one magnetic run in fifty ended in another state."}, "notes": ["The moments are spins alone, and a site's is that within a sphere whose radius is about 0.4 of its atom's shortest bond.", "In our tests on oxides, the gap in r²SCAN with a U missed measured ones by 0.5 eV on average, and was about as often too wide as too narrow."], "caution": "Some of these results are doubtful; see the notes after them.", "values": {"magnetic_order": "antiferromagnetic", "kind_of_order_is_decided_in_this_method": true, "net_moment_μB_per_formula_unit": 0.0, "site_moments_μB": {"Fe": [3.4, -3.4]}, "list_of_orders": [{"order": "the ground state's order (spins opposed in all of the Fe–Fe pairs at 3.74 Å, half at 5.24 Å and all at 10.08 Å)", "energy_meV_per_magnetic_atom": -12.0}, {"order": "spins opposed in all of the Fe–Fe pairs at 3.74 Å, half at 5.24 Å and none at 10.08 Å", "energy_meV_per_magnetic_atom": -12.0}, {"order": "spins opposed in half of the Fe–Fe pairs at 3.74 Å, 3/4 at 5.24 Å and all at 10.08 Å", "energy_meV_per_magnetic_atom": -4.8}, {"order": "spins opposed in half of the Fe–Fe pairs at 3.74 Å, 3/4 at 5.24 Å and none at 10.08 Å", "energy_meV_per_magnetic_atom": -4.8}, {"order": "parallel spins", "energy_meV_per_magnetic_atom": 0}]}, "structure": {"cell": {"a": 10.076, "b": 3.738, "c": 9.78}, "sites": [["Mg", "2a", 0, 0, 0], ["Fe", "2b", 0.5, 0, 0.3873], ["Ti", "4c", 0.1814, 0, 0.3276], ["Ti", "4c", 0.3149, 0, 0.0607], ["O", "2a", 0, 0, 0.4122], ["O", "2b", 0.5, 0, 0.9891], ["O", "4c", 0.1363, 0, 0.1487], ["O", "4c", 0.1868, 0, 0.8817], ["O", "4c", 0.3074, 0, 0.5085], ["O", "4c", 0.3605, 0, 0.241]], "relaxed_in": "r²SCAN+U (U = 2.5 eV on Fe and 1.4 eV on Ti)", "starting_structure": "a calculated one from the Materials Project"}, "ground_state": {"method": "r²SCAN+U", "program": "dft", "energy_above_hull_meV_per_atom": 1}, "notes_on_the_results": {"notes": ["By their coarse meshes of k-points, the list's energies can be several meV off.", "Spins are opposed in all of the Fe–Fe pairs at 3.74 Å and in half at 5.24 Å. The spins form alternating (111) layers, 3.3 Å apart.", "This is the lowest state found from nine collinear starts. The list's distances and energies, per Fe, are from rougher runs with fewer k-points, on the structure relaxed from parallel spins. With the full k-points, and relaxed only where that promised a gain, this state lies 12.0 meV per Fe below parallel spins. Relaxing this order promised next to no gain, so its structure is the one to which the parallel start relaxed. The list leaves out further states, from 0.0 up.", "The electrons with a U may settle in several states, and this is the lowest that a search found in this cell."]}}